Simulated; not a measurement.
{"formula": "CaMn(PO4)2", "space_group": "C2/m", "property": "infrared spectrum", "method": {"name": "r²SCAN+U (U = 1.7 eV on Mn), from the harmonic vibrations at Γ and the Born charges, with those charges from Berry phases, and with the electronic permittivity in HSE06", "program": "dft", "known_error": "In our tests of r²SCAN on 200 measured infrared and Raman lines of 41 crystals, half of the frequencies were within 1.6% and nine in ten within 7%, soft ones worst, but no intensity was compared with a measurement; none of those tests was on a magnet."}, "notes": ["In our tests HSE06's electronic permittivity was 5% below the measured one in MnO, and 7 to 25% below PBEsol+U's in four oxides.", "By symmetry, the optical modes are 9Ag + 6Bg, seen in Raman spectra alone; and 7Au + 11Bu, seen in infrared spectra alone.", "Only a few kinds of bond are examined in naming a mode's motion, so it may also stretch others.", "The magnetic order has less symmetry than the atoms, and the modes are averaged over its domains, so any splitting that it causes is left out.", "The lines are at their harmonic, transverse frequencies. Stability away from Γ wasn't calculated. Intensities are areas, averaged over directions and for a mole of the formula as it's written. A relative one has the largest as 100, and is null where symmetry forbids the line. Brackets give the direction of the field that is absorbed. Only the main shares of the kinetic energy are given.", "The remaining notes are on the crystal's structure and ground state.", "In our tests on oxides, the gap in r²SCAN with a U missed measured ones by 0.5 eV on average, and was about as often too wide as too narrow.", "r²SCAN+U can choose the wrong magnetic order, or give one to a crystal that really has none."], "caution": "Some of these results are doubtful; see the notes after them.", "structure": {"cell": {"a": 7.771, "b": 5.142, "c": 6.946, "beta": 92.45}, "sites": [["Ca", "2a", 0, 0, 0], ["Mn", "2c", 0, 0, 0.5], ["P", "4i", 0.3637, 0, 0.7163], ["O", "4i", 0.2356, 0, 0.5435], ["O", "4i", 0.2932, 0, 0.9141], ["O", "8j", 0.0201, 0.2528, 0.3003]], "relaxed_in": "r²SCAN+U (U = 1.7 eV on Mn)", "starting_structure": "a calculated one from the Open Quantum Materials Database"}, "values": {"infrared_active_lines": 18, "strongest_line_cm-1": 884, "its_intensity_km_per_mol": 3647, "total_intensity_km_per_mol": 12646, "highest_polar_longitudinal_frequency_cm-1": 1205, "lines": [{"frequency_cm-1": 35, "symmetry": "Au (∥ b)", "relative_intensity": 5, "raman_active": false, "kinetic_energy": "Ca 58%, O 40%"}, {"frequency_cm-1": 149, "symmetry": "Bg", "relative_intensity": null, "raman_active": true, "kinetic_energy": "O 100%", "motion": "turns PO₄ groups"}, {"frequency_cm-1": 156, "symmetry": "Bu (⊥ b)", "relative_intensity": 2, "raman_active": false, "kinetic_energy": "Ca 78%"}, {"frequency_cm-1": 181, "symmetry": "Ag", "relative_intensity": null, "raman_active": true, "kinetic_energy": "O 75%, P 25%", "motion": "shifts PO₄ groups"}, {"frequency_cm-1": 181, "symmetry": "Au (∥ b)", "relative_intensity": 0, "raman_active": false, "kinetic_energy": "O 62%, Ca 25%", "motion": "turns PO₄ groups"}, {"frequency_cm-1": 215, "symmetry": "Bu (⊥ b)", "relative_intensity": 7, "raman_active": false, "kinetic_energy": "O 54%, Ca 36%"}, {"frequency_cm-1": 240, "symmetry": "Ag", "relative_intensity": null, "raman_active": true, "kinetic_energy": "O 71%, P 29%", "motion": "shifts PO₄ groups"}, {"frequency_cm-1": 241, "symmetry": "Bg", "relative_intensity": null, "raman_active": true, "kinetic_energy": "O 70%, P 30%", "motion": "shifts PO₄ groups"}, {"frequency_cm-1": 251, "symmetry": "Au (∥ b)", "relative_intensity": 0, "raman_active": false, "kinetic_energy": "O 99%", "motion": "turns PO₄ groups"}, {"frequency_cm-1": 266, "symmetry": "Bu (⊥ b)", "relative_intensity": 11, "raman_active": false, "kinetic_energy": "Ca 54%, O 39%"}, {"frequency_cm-1": 316, "symmetry": "Bg", "relative_intensity": null, "raman_active": true, "kinetic_energy": "O 100%", "motion": "turns PO₄ groups"}, {"frequency_cm-1": 351, "symmetry": "Au (∥ b)", "relative_intensity": 31, "raman_active": false, "kinetic_energy": "Mn 51%, O 48%"}, {"frequency_cm-1": 360, "symmetry": "Bu (⊥ b)", "relative_intensity": 12, "raman_active": false, "kinetic_energy": "Mn 57%, O 35%"}, {"frequency_cm-1": 384, "symmetry": "Ag", "relative_intensity": null, "raman_active": true, "kinetic_energy": "O 83%, P 17%"}, {"frequency_cm-1": 425, "symmetry": "Bu (⊥ b)", "relative_intensity": 4, "raman_active": false, "kinetic_energy": "O 79%", "motion": "bends PO₄ groups"}, {"frequency_cm-1": 440, "symmetry": "Ag", "relative_intensity": null, "raman_active": true, "kinetic_energy": "O 98%", "motion": "bends PO₄ groups"}, {"frequency_cm-1": 463, "symmetry": "Au (∥ b)", "relative_intensity": 4, "raman_active": false, "kinetic_energy": "O 90%", "motion": "bends PO₄ groups"}, {"frequency_cm-1": 493, "symmetry": "Bg", "relative_intensity": null, "raman_active": true, "kinetic_energy": "O 100%", "motion": "bends PO₄ groups"}, {"frequency_cm-1": 498, "symmetry": "Bu (⊥ b)", "relative_intensity": 9, "raman_active": false, "kinetic_energy": "Mn 50%, O 38%"}, {"frequency_cm-1": 525, "symmetry": "Bu (⊥ b)", "relative_intensity": 15, "raman_active": false, "kinetic_energy": "O 70%, P 22%", "motion": "bends PO₄ groups"}, {"frequency_cm-1": 531, "symmetry": "Ag", "relative_intensity": null, "raman_active": true, "kinetic_energy": "O 68%, P 32%", "motion": "bends PO₄ groups"}, {"frequency_cm-1": 542, "symmetry": "Bg", "relative_intensity": null, "raman_active": true, "kinetic_energy": "O 64%, P 36%", "motion": "bends PO₄ groups"}, {"frequency_cm-1": 579, "symmetry": "Au (∥ b)", "relative_intensity": 0, "raman_active": false, "kinetic_energy": "O 54%, P 30%, Mn 15%", "motion": "bends PO₄ groups"}, {"frequency_cm-1": 651, "symmetry": "Ag", "relative_intensity": null, "raman_active": true, "kinetic_energy": "O 80%, P 20%", "motion": "bends PO₄ groups"}, {"frequency_cm-1": 668, "symmetry": "Bu (⊥ b)", "relative_intensity": 8, "raman_active": false, "kinetic_energy": "O 63%, P 25%", "motion": "bends PO₄ groups"}, {"frequency_cm-1": 884, "symmetry": "Au (∥ b)", "relative_intensity": 100, "raman_active": false, "kinetic_energy": "O 63%, P 37%", "motion": "stretches P–O antisymmetrically"}, {"frequency_cm-1": 929, "symmetry": "Bg", "relative_intensity": null, "raman_active": true, "kinetic_energy": "O 66%, P 34%", "motion": "stretches P–O antisymmetrically"}, {"frequency_cm-1": 931, "symmetry": "Bu (⊥ b)", "relative_intensity": 50, "raman_active": false, "kinetic_energy": "O 76%, P 24%", "motion": "stretches P–O"}, {"frequency_cm-1": 960, "symmetry": "Ag", "relative_intensity": null, "raman_active": true, "kinetic_energy": "O 83%, P 17%", "motion": "stretches P–O"}, {"frequency_cm-1": 1012, "symmetry": "Bu (⊥ b)", "relative_intensity": 48, "raman_active": false, "kinetic_energy": "O 87%", "motion": "stretches P–O"}, {"frequency_cm-1": 1036, "symmetry": "Ag", "relative_intensity": null, "raman_active": true, "kinetic_energy": "O 84%, P 16%", "motion": "stretches P–O"}, {"frequency_cm-1": 1126, "symmetry": "Bu (⊥ b)", "relative_intensity": 39, "raman_active": false, "kinetic_energy": "O 61%, P 39%", "motion": "stretches P–O antisymmetrically"}, {"frequency_cm-1": 1198, "symmetry": "Ag", "relative_intensity": null, "raman_active": true, "kinetic_energy": "O 58%, P 42%", "motion": "stretches P–O antisymmetrically"}]}, "ground_state": {"method": "r²SCAN+U", "program": "dft", "energy_above_hull_meV_per_atom": 0, "magnetic_order": "antiferromagnetic"}, "notes_on_the_results": {"notes": ["The Born charges, as means over directions and each element's atoms, are 2.65 for Ca, 4.17 for Mn, 4.28 for P and −1.92 for O. A line's dipole needn't follow from the mean Born charges, since their principal values run from 2.07 to 3.47 for Ca, from 3.07 to 4.89 for Mn, from 3.07 to 5.23 for P and from −3.86 to −0.77 for O.", "The polar mode at 35 cm⁻¹ is so soft that a small error in the forces would move it far."]}, "run_times": {"this_property": ["r²SCAN+U finite-difference Γ-point phonons with their ground state (24 atoms, 72 k-points, spin-polarised): 8.2 min on 16 vCPUs (AMD EPYC).", "r²SCAN+U single point with Berry-phase polarisation, 37 runs (24 atoms, 112 k-points, spin-polarised): 12 to 81 s each on 16 vCPUs, summing to 20 min.", "HSE06 single point (24 atoms, 16 k-points, spin-polarised): 34 s on 16 vCPUs (AMD EPYC).", "HSE06 DFPT permittivity and Born charges with their ground state (24 atoms, 16 k-points, further k-points of its own for the field's response, spin-polarised): 4.3 min on 32 vCPUs (AMD EPYC).", "Together these used 10 vCPU-hours."]}}